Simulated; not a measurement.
{"formula": "Cu2ZnGeS4", "space_group": "Pmn2_1", "property": "point defect", "of": {"defect": "Zn on Cu's site"}, "method": {"name": "r²SCAN supercell at one k-point, searched from several starting structures in PBEsol, corrected for its size, and set against HSE06's band edges", "program": "VASP 6.6.1, with our DFT code for the band edges and the permittivity, and pydefect 0.10.1 for the correction", "known_error": "This sort of defect wasn't checked systematically, but donors' levels deeper than 0.1 eV were 0.4 eV from measured ones on average, and anion vacancies' 0.6 eV; formation energies were 0.5 eV off for Schottky and Frenkel pairs, nearly all in halides, and a like calculation of neutral oxygen vacancies was 0.8 eV off."}, "notes": ["Charges from +1 to −1 were calculated, in a supercell of 64 atoms whose images lie 11.6 Å apart. There, at one mean-value k-point, away from Γ, VASP relaxed nine defect structures with PBEsol, and then, with r²SCAN, the best at each charge that the defect held. A relaxation stops, often at its first step in the second functional, once it is predicted to gain under 4 meV more in the first or 8 meV in the second, and that gain is counted. One that runs out of steps may have up to 50 meV left. The size correction (after Kumagai and Oba) uses a static permittivity of 9.3 to 10.2 by axis.", "Only the nearest neighbours are listed, so longer bonds may be left out.", "The remaining notes are on the crystal's structure and ground state.", "A real form can lie above another if it is made at high pressure or temperature. DFT can also misrank two forms, as r²SCAN puts rutile above anatase, and hcp Co above bcc.", "r²SCAN puts Cu's and Ag's filled d levels too high, so such a compound's gap is typically 0.6 to 1.1 eV too narrow, and can close."], "caution": "Some of these results are doubtful; see the notes after them.", "values": {"host_band_gap_eV": 1.77, "stable_charges": null, "transition_levels": [{"charges": "+1/0", "above_valence_band_eV": null, "below_conduction_band_eV": null}], "formation_energy_with_fermi_level_at_valence_band_top_eV": {"+1": -0.2, "0": null}, "formation_energy_with_fermi_level_in_mid_gap_eV": 0.69, "growth_for_these_energies": {"favours_the_defect": "most", "chemical_potentials_from_elements_at_0_K_eV": {"Zn": -1.36, "Cu": -0.35}, "in_equilibrium_with": ["elemental Ge", "solid GeS₂ from the Materials Project", "solid ZnS from the Materials Project"]}, "opposite_growth": {"chemical_potentials_from_elements_at_0_K_eV": {"Zn": -1.35, "Cu": -0.34}, "in_equilibrium_with": ["solid ZnS from the Materials Project", "solid Cu₅Ge₂S₇ (structure by analogy)"], "adds_to_formation_energy_eV": 0.01}}, "structure": {"cell": {"a": 7.414, "b": 6.482, "c": 6.17}, "sites": [["Cu", "4b", 0.2492, 0.17, 0], ["Zn", "2a", 0, 0.3437, 0.4924], ["Ge", "2a", 0, 0.6672, 0.9924], ["S", "2a", 0, 0.341, 0.8723], ["S", "2a", 0, 0.678, 0.3571], ["S", "4b", 0.2441, 0.8379, 0.8686]], "relaxed_in": "r²SCAN", "starting_structure": "a calculated one from the Materials Project"}, "ground_state": {"method": "r²SCAN", "program": "our DFT code", "energy_above_hull_meV_per_atom": 6, "magnetic_order": "none"}, "notes_on_the_results": {"notes": ["Aligned by the mean electrostatic potential, HSE06's valence-band top lies 0.67 eV below r²SCAN's, and its conduction-band bottom 0.17 eV above r²SCAN's, whose gap is 0.93 eV with the supercell's settings. Unless it is said below, a deep level stays put while those edges move, so its depth changes by that edge's shift.", "The level (+1/0) isn't settled: at a charge of 0, the search for a trapped electron found only one that has at most a quarter of its orbital on any one atom, and whose depth this method can't give. Such a carrier can still be a small polaron that one atom shares with its neighbours. By r²SCAN or r²SCAN+rVV10, with the self-interaction taken out, most that we examined had over two thirds of their orbital on seven atoms. Whatever that state's energy, the charges +1 and −1 cross 1.57 eV above the valence-band top and 0.20 eV below the conduction-band bottom, so the donor level is at least that deep.", "At a charge of +1, it has 4 S at 2.34 Å, where Cu had 4 S at 2.28 to 2.30 Å. At a charge of −1, it has 4 S at 2.27 to 2.34 Å, where Cu had 4 S at 2.28 to 2.30 Å, and one S atom has moved 1.0 Å off its site.", "At a charge of −1 the extra electrons spread widely from each of the search's usual starting structures that settled in PBEsol, whose conduction band lies too low. So four distorted starting structures were relaxed again at a k-point where that band lies 0.45 eV higher. The lowest structure that kept those electrons localised was relaxed in r²SCAN at the usual k-point, and kept them there too.", "These further numbers aren't settled. At a charge of 0 the search for a trapped electron found one that is bound by 0.30 eV, but only 23% of it lies on its leading atom. The distortion that traps the electron costs 0.41 eV, so that its light would peak at 1.07 eV.", "Whether a charge more negative than 0 is stable isn't known, since that turns on an energy that this method can't give.", "These numbers aren't settled, and are only for information. The charges that came out stable are +1 and −1. With the Fermi level at the valence-band top, the formation energy came out at 1.54 eV or less at a charge of 0 and 2.94 eV at −1. A bound isn't a run's energy, but that of the next charge with a weakly bound carrier added. Counted from the valence-band top, the runs put the level (+1/−1) at 1.57 eV.", "With the Fermi level less than 0.20 eV above the valence-band top its energy is below zero, so it would form until it had pushed the Fermi level back.", "The remaining notes are on the crystal's structure and ground state.", "The crystal lies 6 meV per atom above another structure of this formula, one from our own calculations in space group I-4."]}, "run_times": {"this_property": ["Our DFT code, r²SCAN single point (16 atoms, 36 k-points): 16 s on 4 vCPUs (AMD EPYC).", "Our DFT code, HSE06 single point with band energies (16 atoms, 54 k-points, bands at 1 k-point): 2.0 min on 16 vCPUs (AMD EPYC).", "Our DFT code, r²SCAN single point with band energies (16 atoms, 64 k-points, bands at 4 k-points): 22 s on 4 vCPUs (AMD EPYC).", "Our DFT code, r²SCAN DFPT Γ-point phonons, permittivity and Born charges with their ground state (16 atoms, 96 k-points, 294-point k-mesh for the density and further k-points of its own for the field's response): 3.4 min on 16 vCPUs (AMD EPYC).", "pydefect, finite-size charge corrections, 15 runs: 2 to 3 s each on 4 vCPUs, summing to 32 s.", "Its runs, timed or not, include those on the perfect crystal, and any on an element, but not those behind its hull of competing phases."]}}